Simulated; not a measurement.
{"formula": "Mg2NCl", "space_group": "R-3m", "property": "refractive index and optical absorption", "method": {"name": "r²SCAN by independent particles, moved to HSE06's gap, without excitons, local fields, phonons or spin–orbit coupling", "program": "dft", "known_error": "In our tests on 54 crystals with direct gaps over 1.2 eV, it missed the refractive index measured below the gap by 3% on average, while Abbe numbers were about a quarter too high, and absorption near the edge was often only half the measured."}, "notes": ["The onsets share the error of HSE06's gap. In our tests on 150 semiconductors to which it gave 1 to 4 eV, HSE06 missed the measured gap by 0.3 eV on average, and was up to about 1 eV too narrow in ionic ones.", "The remaining notes are on the crystal's structure and ground state.", "The gap in r²SCAN is typically 20 to 30% too narrow, by our tests."], "values": {"refractive_index_at_long_wavelengths": 2.01, "electronic_permittivity": 4.04, "refractive_index_at_589_nm": 2.06, "refractive_index_at_589_nm_by_polarisation": {"across c": 2.02, "along c": 2.14}, "birefringence_at_long_wavelengths": 0.109, "birefringence_at_589_nm": 0.119, "abbe_number": 27, "onset_of_direct_absorption_at_1_per_μm_eV": 3.69, "onset_above_band_gap_eV": 0.04, "onset_of_direct_absorption_at_10_per_μm_eV": 5.21, "direct_absorption_at_589_nm_per_μm": 0, "efficiency_of_an_ideal_solar_cell_0.5_μm_thick_by_direct_absorption_percent": 0.5}, "structure": {"cell": {"a": 3.293, "c": 17.817}, "sites": [["Mg", "6c", 0, 0, 0.2771], ["N", "3a", 0, 0, 0], ["Cl", "3b", 0, 0, 0.5]], "relaxed_in": "r²SCAN", "starting_structure": "a calculated one from the Materials Project"}, "ground_state": {"method": "r²SCAN", "program": "dft", "energy_above_hull_meV_per_atom": 5, "magnetic_order": "none"}, "notes_on_the_results": {"notes": ["Every transition is moved up by 0.53 eV, which makes the least direct gap 3.65 eV, as in HSE06. That is also its band gap.", "The transition across r²SCAN's least direct gap, at Γ, is allowed: its Kane energy 2|p|²/m is 4.44 eV, as a mean over polarisations (6.7 across c and 0.00 along c). That is summed over the 2 transitions within about 0.03 eV of the lowest.", "Some polarisation reaches 1 per μm at 3.67 eV, and at 4.67 eV all of them do, a spread of 1.01 eV. By axis, it is first reached at 3.67 eV across c and 4.67 eV along c.", "Up to 11 eV, the mean ε₂, smoothed by 0.1 eV, has peaks of 5.4 at 6.6 eV and 4.4 at 9.0 eV."]}, "run_times": {"this_property": ["HSE06 single point with band energies (4 atoms, 108 k-points, bands at 2 k-points): 3 s on 16 vCPUs (Intel Xeon 6975P-C).", "r²SCAN single point with independent-particle optics (4 atoms, 338 k-points, 169-point k-mesh for the optics, 29 bands, k·p interpolation between the k-points): 21 s on 4 vCPUs (Intel Xeon).", "r²SCAN single point with independent-particle optics (4 atoms, 338 k-points, 1 k-point for the optics, 8 empty bands): 8 s on 4 vCPUs (Intel Xeon).", "Together these used 2.7 vCPU-minutes."]}}